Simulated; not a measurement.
{"material": "VCoSi on 6H-SiC(000-1)", "family": "contacts to silicon carbide", "design": {"semiconductor": "6H-SiC", "face": "(000-1)", "contact": "VCoSi"}, "name": "VCoSi on 6H-SiC(000-1)", "semiconductor": "6H-SiC", "semiconductor_face": "(000-1)", "contact": "VCoSi", "contact_structure": "relaxed from COD 8102916", "contact_space_group": "Pnma", "spin": "none, so any magnetic order is left out", "terminating_element": null, "segregated_element": null, "method": "Periodic cells of alternating semiconductor and contact, each with two interfaces and its own orientation of the contact, which takes the strain. The learned potential PET-MAD chose each cell's endings and arrangement. Our DFT code then relaxed all but the semiconductor's middle in r²SCAN (PAW, 480 eV). A barrier joins r²SCAN's Fermi level to the bulk's HSE06 band edges through the electrostatic potential in that middle, with spin–orbit coupling in the valence edge. It is the named face's, and the interface energy is the mean of that face's and the opposite one's. The interface energy is against the bulk semiconductor and the strained contact, whose strain energy is the learned potential's, at the chemical potentials given, which are in the middle of any range that is left free, and against the pure element for any added atoms. That with no reservoir has each cell at the potentials that favour it least, of those that the two crystals allow. A relaxation has settled once its forces are under 0.12 eV/Å and the next step promises under 0.03 eV, or once they are under 0.35 eV/Å and two steps have gained under 0.03 eV.", "check_against_measurements": {"summary": "This method failed its comparison with measurements on such contacts. Against 8 published barriers of cleanly laid or reacted contacts on bare 6H-SiC, it was 0.39 eV off (root mean square), and 0.18 eV too high on average. Seven more, on oxygen-covered 3C-SiC, were 0.71 eV too low. Over all 15, the difference between two contacts was 0.51 eV off, which is worse than the 0.41 eV of predicting none, and had the right sign in only 12 of 23 pairs that differ by 0.2 eV or more. Most compounds, and interface energies, are unchecked. The calculated gaps are 0.11 to 0.14 eV under the measured ones in Hara's thesis (Kyoto University). So these values are this method's, and aren't known to be a real contact's.", "properties": {}}, "notes": ["with one cell, the barrier is that of the arrangement found, and another search could give a different one", "on this polar face the barrier is rough, as the potential's slope in the semiconductor's middle is followed in a straight line to the face", "every interface is clean and at 0 K; the search lets the outer 3 to 4 Å of each crystal mix, which for a reactive metal can take up most or all of the contact, as that may be only 11 Å thick", "the search is short and can miss the lowest arrangement, and the barriers have no image lowering or band bending", "the k-mesh is shifted to leave out the zone's centre, so states at a band's very edge aren't sampled; a negative barrier means that the Fermi level lies in the band, and its size is rough", "VASP supplied the band edges' small steps from the k-mesh to the true extrema, and the spin–orbit shift", "the search could add or remove outer atoms, so the element that meets the contact needn't be the one that usually ends this face"], "electron_barrier_eV": 1.06, "hole_barrier_eV": 1.85, "hse06_band_gap_eV": 2.91, "interface_energy_J_per_m2": 2.64, "interface_energy_with_no_reservoir_J_per_m2": 3.05, "values_are": "means over the cells", "cells_without_a_result": 0, "barrier_standard_error_eV": 0.27, "barrier_standard_error_is": "from the 0.27 eV by which such a contact's cells usually scatter", "chemical_potentials_against_the_elements_eV": {"Si": -0.36, "C": -0.36, "V": -0.65, "Co": -0.65}, "cells": [{"contact_face": "(001)", "contact_strains_percent": [3.8, 1.0], "area_angstrom2": 65.6, "formula": "C65Co33Si102V30", "electron_barrier_eV": 1.06, "hole_barrier_eV": 1.85, "interface_energy_J_per_m2": 2.64, "rough_electron_barrier_at_the_opposite_face_eV": 1.0, "k_mesh": [4, 4, 1], "largest_force_eV_per_angstrom": 0.07, "relaxation_settled": true, "thickest_mixed_layer_angstrom": 0.0, "contact_atoms": 93, "contact_atoms_over_3.6_angstrom_from_the_semiconductors": 70, "structure_from_the_learned_potential": {"lattice_angstrom": [[6.153, 0.0, 0.0], [0.0, 10.658, 0.0], [-0.361, -5.106, 39.342]], "species": ["Co", "Co", "Co", "Si", "Si", "Si", "V", "V", "V", "V", "V", "Si", "Si", "Si", "V", "Co", "Co", "Co", "Co", "Si", "Si", "Si", "Si", "Si", "Si", "Si", "Si", "C", "C", "C", "C", "C", "C", "C", "C", "Si", "Si", "Si", "Si", "Si", "Si", "Si", "Si", "C", "C", "C", "C", "C", "C", "C", "C", "Si", "Si", "Si", "Si", "Si", "Si", "Si", "Si", "C", "C", "C", "C", "C", "C", "C", "C", "Si", "Si", "Si", "Si", "Si", "Si", "Si", "Si", "C", "C", "C", "C", "C", "C", "C", "C", "Si", "Si", "Si", "Si", "Si", "Si", "Si", "Si", "C", "C", "C", "C", "C", "C", "C", "C", "Si", "Si", "Si", "Si", "Si", "Si", "Si", "Si", "C", "C", "C", "C", "C", "C", "C", "C", "Si", "Si", "Si", "Si", "Si", "Si", "Si", "Si", "C", "C", "C", "C", "C", "C", "C", "C", "Si", "Si", "Si", "Si", "Si", "Si", "Si", "Si", "C", "C", "C", "C", "C", "C", "C", "C", "Si", "Si", "Si", "Si", "Si", "Si", "Si", "Si", "C", "Co", "Co", "Co", "Co", "Co", "V", "Si", "Si", "Si", "V", "V", "V", "V", "V", "Si", "Si", "Si", "Co", "Co", "Co", "Co", "Co", "Co", "Si", "Si", "Si", "V", "V", "V", "V", "V", "V", "Si", "Si", "Si", "Co", "Co", "Co", "Co", "Co", "Co", "Si", "Si", "Si", "V", "V", "V", "V", "V", "V", "Si", "Si", "Si", "Co", "Co", "Co", "Co", "Co", "Co", "Si", "Si", "Si", "V", "V", "V", "V", "V", "V", "Si", "Si", "Si", "Co", "Co", "Co"], "cartesian_positions_angstrom": [[3.546, 0.806, -14.703], [3.549, 7.88, -14.663], [3.531, 4.373, -14.617], [5.778, 0.824, -14.233], [5.792, 4.353, -14.129], [5.812, 7.912, -14.148], [1.48, 6.13, -14.062], [1.462, 9.749, -13.991], [1.459, 2.511, -13.964], [4.465, 9.682, -13.058], [4.457, 2.615, -12.905], [2.599, 7.993, -12.656], [2.524, 4.31, -12.623], [2.787, 0.804, -12.614], [4.539, 6.132, -12.632], [0.587, 0.471, -12.193], [0.203, 3.899, -11.952], [0.314, 8.545, -11.985], [1.608, 6.205, -11.731], [4.616, 9.809, -10.51], [4.59, 4.411, -10.488], [6.076, 1.822, -10.445], [1.53, 9.754, -10.426], [3.134, 1.781, -10.402], [-0.003, 7.055, -10.336], [3.078, 7.158, -10.319], [1.595, 4.44, -10.227], [1.514, 0.915, -9.878], [4.592, 6.194, -9.822], [6.13, 8.866, -9.796], [6.15, 3.578, -9.771], [3.086, 8.929, -9.754], [3.114, 3.532, -9.717], [4.615, 0.89, -9.721], [1.554, 6.221, -9.652], [1.521, 0.89, -7.916], [6.154, 8.876, -7.898], [3.076, 8.903, -7.871], [4.609, 6.207, -7.876], [6.15, 3.56, -7.869], [4.614, 0.887, -7.864], [3.096, 3.541, -7.835], [1.547, 6.228, -7.805], [1.535, 2.662, -7.269], [4.613, 7.989, -7.272], [6.154, 10.649, -7.271], [3.062, 0.015, -7.26], [6.148, 5.332, -7.247], [4.63, 2.662, -7.238], [1.539, 8.009, -7.242], [3.086, 5.324, -7.233], [6.151, 5.329, -5.342], [1.539, 8.003, -5.346], [0.003, -0.003, -5.362], [1.538, 2.66, -5.355], [3.083, 5.329, -5.336], [4.616, 7.994, -5.359], [3.071, 10.665, -5.357], [4.623, 2.662, -5.344], [4.617, 6.22, -4.719], [6.151, 8.882, -4.725], [4.617, 0.885, -4.728], [6.158, 3.553, -4.721], [1.539, 6.219, -4.724], [3.08, 8.885, -4.727], [1.535, 0.888, -4.724], [3.078, 3.549, -4.724], [4.615, 6.217, -2.831], [6.153, 8.882, -2.831], [4.615, 0.888, -2.831], [6.153, 3.553, -2.831], [1.538, 6.217, -2.831], [3.077, 8.882, -2.831], [1.538, 0.888, -2.831], [3.077, 3.553, -2.831], [3.077, 7.105, -2.204], [4.615, 9.77, -2.204], [3.077, 1.776, -2.204], [4.615, 4.441, -2.204], [6.153, 7.105, -2.204], [1.538, 9.77, -2.204], [6.153, 1.776, -2.204], [1.538, 4.441, -2.204], [3.077, 7.105, -0.317], [4.615, 9.77, -0.317], [3.077, 1.776, -0.317], [4.615, 4.441, -0.317], [6.153, 7.105, -0.317], [1.538, 9.77, -0.317], [6.153, 1.776, -0.317], [1.538, 4.441, -0.317], [6.153, 5.329, 0.307], [1.538, 7.993, 0.307], [0.0, 0.0, 0.307], [1.538, 2.664, 0.307], [3.077, 5.329, 0.307], [4.615, 7.993, 0.307], [3.077, 10.658, 0.307], [4.615, 2.664, 0.307], [6.153, 5.329, 2.2], [1.538, 7.993, 2.2], [0.0, 0.0, 2.2], [1.538, 2.664, 2.2], [3.077, 5.329, 2.2], [4.615, 7.993, 2.2], [3.077, 10.658, 2.2], [4.615, 2.664, 2.2], [3.077, 7.105, 2.831], [4.615, 9.77, 2.831], [3.077, 1.776, 2.831], [4.615, 4.441, 2.831], [6.153, 7.105, 2.831], [1.538, 9.77, 2.831], [6.153, 1.776, 2.831], [1.538, 4.441, 2.831], [3.082, 7.107, 4.73], [4.621, 9.763, 4.726], [3.077, 1.771, 4.705], [4.61, 4.448, 4.713], [6.148, 7.1, 4.735], [1.538, 9.758, 4.722], [6.148, 1.771, 4.698], [1.541, 4.45, 4.702], [4.608, 6.213, 5.398], [6.157, 8.868, 5.385], [4.614, 0.882, 5.345], [6.157, 3.555, 5.302], [1.544, 6.224, 5.36], [3.083, 8.883, 5.372], [1.532, 0.886, 5.316], [3.07, 3.553, 5.324], [0.014, 3.546, 7.157], [1.524, 0.886, 7.18], [3.062, 3.547, 7.193], [4.611, 0.883, 7.228], [1.556, 6.225, 7.248], [3.087, 8.894, 7.268], [0.009, 8.86, 7.288], [4.594, 6.203, 7.319], [4.621, 2.678, 7.758], [0.027, 5.317, 7.823], [0.009, 10.656, 7.836], [1.537, 2.645, 7.811], [3.043, 0.042, 7.852], [3.035, 5.283, 7.905], [1.577, 7.993, 7.927], [4.604, 7.993, 7.948], [4.673, 2.782, 9.598], [0.203, 4.888, 9.622], [0.134, 10.655, 9.72], [2.854, 0.247, 9.736], [1.427, 2.734, 9.721], [2.837, 5.085, 9.814], [1.795, 8.147, 9.848], [4.56, 8.088, 9.868], [0.09, 8.79, 10.362], [4.638, 0.948, 10.872], [4.704, 4.663, 10.905], [3.17, 6.812, 11.2], [3.176, 9.381, 11.255], [3.037, 2.915, 11.223], [1.266, 1.114, 11.783], [5.366, 9.749, 11.855], [5.374, 6.462, 11.912], [5.379, 2.796, 11.934], [1.176, 4.647, 11.971], [1.046, 8.096, 12.267], [4.164, 1.017, 13.246], [4.162, 4.603, 13.267], [4.15, 8.13, 13.328], [2.346, 9.922, 13.387], [2.375, 6.354, 13.431], [2.346, 2.809, 13.402], [0.119, 2.806, 13.908], [0.125, 6.352, 13.954], [0.105, 9.901, 13.878], [1.835, 1.028, 14.656], [1.83, 4.578, 14.676], [1.828, 8.14, 14.726], [5.741, 1.021, 15.152], [5.736, 4.57, 15.177], [5.753, 8.146, 15.186], [3.914, 2.797, 15.424], [3.921, 6.378, 15.452], [3.904, 9.893, 15.425], [0.851, 2.796, 16.488], [0.86, 6.353, 16.497], [0.857, 9.918, 16.489], [2.65, 1.026, 16.771], [2.648, 4.574, 16.787], [2.646, 8.137, 16.823], [4.904, 1.028, 17.23], [4.902, 4.572, 17.245], [4.907, 8.136, 17.254], [3.191, 2.796, 18.024], [3.193, 6.348, 18.036], [3.195, 9.919, 18.034], [5.453, 2.796, 18.466], [5.454, 6.353, 18.463], [5.457, 9.918, 18.467], [1.103, 1.027, 18.772], [1.096, 4.574, 18.785], [1.088, 8.136, 18.799], [4.182, 1.026, 19.822], [4.168, 4.573, 19.8], [4.171, 8.138, 19.807], [2.381, 2.796, 20.12], [2.382, 6.356, 20.129], [2.379, 9.911, 20.124], [0.12, 2.785, 20.557], [0.121, 6.357, 20.552], [0.116, 9.914, 20.563], [1.824, 1.023, 21.343], [1.835, 4.574, 21.344], [1.83, 8.134, 21.352], [5.727, 1.022, 21.83], [5.73, 4.575, 21.766], [5.724, 8.135, 21.788], [3.936, 2.798, 22.094], [3.933, 6.36, 22.107], [3.928, 9.904, 22.102], [0.833, 2.812, 23.161], [0.844, 6.355, 23.138], [0.821, 9.887, 23.178], [2.674, 1.014, 23.393], [2.663, 4.561, 23.422], [2.644, 8.156, 23.439], [4.91, 1.022, 23.964], [4.91, 4.566, 23.862], [4.886, 8.164, 23.901]]}, "structure_relaxed_in_r2scan": {"lattice_angstrom": [[6.153, 0.0, 0.0], [0.0, 10.658, 0.0], [-0.207, -5.337, 39.402]], "species": ["Co", "Co", "Co", "Si", "Si", "Si", "V", "V", "V", "V", "V", "Si", "Si", "Si", "V", "Co", "Co", "Co", "Co", "Si", "Si", "Si", "Si", "Si", "Si", "Si", "Si", "C", "C", "C", "C", "C", "C", "C", "C", "Si", "Si", "Si", "Si", "Si", "Si", "Si", "Si", "C", "C", "C", "C", "C", "C", "C", "C", "Si", "Si", "Si", "Si", "Si", "Si", "Si", "Si", "C", "C", "C", "C", "C", "C", "C", "C", "Si", "Si", "Si", "Si", "Si", "Si", "Si", "Si", "C", "C", "C", "C", "C", "C", "C", "C", "Si", "Si", "Si", "Si", "Si", "Si", "Si", "Si", "C", "C", "C", "C", "C", "C", "C", "C", "Si", "Si", "Si", "Si", "Si", "Si", "Si", "Si", "C", "C", "C", "C", "C", "C", "C", "C", "Si", "Si", "Si", "Si", "Si", "Si", "Si", "Si", "C", "C", "C", "C", "C", "C", "C", "C", "Si", "Si", "Si", "Si", "Si", "Si", "Si", "Si", "C", "C", "C", "C", "C", "C", "C", "C", "Si", "Si", "Si", "Si", "Si", "Si", "Si", "Si", "C", "Co", "Co", "Co", "Co", "Co", "V", "Si", "Si", "Si", "V", "V", "V", "V", "V", "Si", "Si", "Si", "Co", "Co", "Co", "Co", "Co", "Co", "Si", "Si", "Si", "V", "V", "V", "V", "V", "V", "Si", "Si", "Si", "Co", "Co", "Co", "Co", "Co", "Co", "Si", "Si", "Si", "V", "V", "V", "V", "V", "V", "Si", "Si", "Si", "Co", "Co", "Co", "Co", "Co", "Co", "Si", "Si", "Si", "V", "V", "V", "V", "V", "V", "Si", "Si", "Si", "Co", "Co", "Co"], "cartesian_positions_angstrom": [[3.408, 0.985, -14.751], [3.443, 8.022, -14.676], [3.47, 4.556, -14.691], [5.63, 0.943, -14.435], [5.746, 4.528, -14.164], [5.719, 8.071, -14.141], [1.45, 6.32, -14.06], [1.34, 9.925, -13.918], [1.343, 2.629, -14.019], [4.339, 9.844, -13.086], [4.412, 2.749, -13.036], [2.556, 8.129, -12.613], [2.517, 4.397, -12.68], [2.669, 0.991, -12.608], [4.474, 6.248, -12.703], [0.394, 1.066, -12.484], [0.112, 3.798, -11.967], [0.315, 8.662, -12.008], [1.552, 6.222, -11.764], [4.562, 9.821, -10.561], [4.586, 4.425, -10.51], [6.131, 1.766, -10.416], [1.511, 9.79, -10.414], [3.108, 1.75, -10.369], [-0.017, 7.105, -10.36], [3.053, 7.166, -10.335], [1.569, 4.452, -10.281], [1.541, 0.896, -9.744], [4.585, 6.211, -9.844], [6.1, 8.904, -9.802], [6.146, 3.564, -9.786], [3.057, 8.927, -9.747], [3.093, 3.539, -9.76], [4.618, 0.891, -9.725], [1.532, 6.234, -9.677], [1.539, 0.881, -7.862], [6.144, 8.887, -7.909], [3.067, 8.902, -7.874], [4.604, 6.217, -7.891], [6.149, 3.557, -7.889], [4.618, 0.881, -7.87], [3.087, 3.546, -7.865], [1.535, 6.232, -7.833], [1.535, 2.668, -7.256], [4.608, 7.992, -7.268], [6.152, 10.65, -7.244], [3.078, 0.006, -7.226], [6.141, 5.331, -7.26], [4.623, 2.665, -7.245], [1.527, 8.007, -7.243], [3.078, 5.327, -7.247], [6.146, 5.328, -5.357], [1.532, 7.999, -5.354], [-0.001, -0.006, -5.353], [1.535, 2.664, -5.356], [3.08, 5.329, -5.35], [4.612, 7.992, -5.362], [3.076, 10.658, -5.347], [4.619, 2.664, -5.352], [4.614, 6.219, -4.72], [6.148, 8.88, -4.718], [4.615, 0.89, -4.717], [6.153, 3.556, -4.719], [1.534, 6.218, -4.725], [3.074, 8.881, -4.719], [1.535, 0.89, -4.718], [3.076, 3.553, -4.722], [4.615, 6.217, -2.831], [6.153, 8.882, -2.831], [4.615, 0.888, -2.831], [6.153, 3.553, -2.831], [1.538, 6.217, -2.831], [3.077, 8.882, -2.831], [1.538, 0.888, -2.831], [3.077, 3.553, -2.831], [3.077, 7.105, -2.204], [4.615, 9.77, -2.204], [3.077, 1.776, -2.204], [4.615, 4.441, -2.204], [6.153, 7.105, -2.204], [1.538, 9.77, -2.204], [6.153, 1.776, -2.204], [1.538, 4.441, -2.204], [3.077, 7.105, -0.317], [4.615, 9.77, -0.317], [3.077, 1.776, -0.317], [4.615, 4.441, -0.317], [6.153, 7.105, -0.317], [1.538, 9.77, -0.317], [6.153, 1.776, -0.317], [1.538, 4.441, -0.317], [6.153, 5.329, 0.307], [1.538, 7.993, 0.307], [0.0, 0.0, 0.307], [1.538, 2.664, 0.307], [3.077, 5.329, 0.307], [4.615, 7.993, 0.307], [3.077, 10.658, 0.307], [4.615, 2.664, 0.307], [6.153, 5.329, 2.2], [1.538, 7.993, 2.2], [0.0, 0.0, 2.2], [1.538, 2.664, 2.2], [3.077, 5.329, 2.2], [4.615, 7.993, 2.2], [3.077, 10.658, 2.2], [4.615, 2.664, 2.2], [3.077, 7.105, 2.831], [4.615, 9.77, 2.831], [3.077, 1.776, 2.831], [4.615, 4.441, 2.831], [6.153, 7.105, 2.831], [1.538, 9.77, 2.831], [6.153, 1.776, 2.831], [1.538, 4.441, 2.831], [3.075, 7.11, 4.737], [4.621, 9.765, 4.728], [3.079, 1.773, 4.71], [4.605, 4.445, 4.718], [6.144, 7.099, 4.735], [1.538, 9.765, 4.726], [6.151, 1.774, 4.704], [1.537, 4.449, 4.706], [4.602, 6.212, 5.389], [6.156, 8.866, 5.372], [4.619, 0.88, 5.337], [6.154, 3.559, 5.3], [1.532, 6.222, 5.359], [3.08, 8.89, 5.37], [1.536, 0.891, 5.319], [3.062, 3.553, 5.325], [-0.001, 3.548, 7.159], [1.54, 0.887, 7.192], [3.048, 3.532, 7.206], [4.621, 0.88, 7.229], [1.535, 6.221, 7.257], [3.093, 8.907, 7.274], [0.019, 8.854, 7.282], [4.587, 6.208, 7.31], [4.609, 2.671, 7.733], [0.003, 5.313, 7.862], [0.03, 10.64, 7.825], [1.511, 2.647, 7.828], [3.061, 0.055, 7.87], [3.022, 5.284, 7.881], [1.589, 7.99, 7.925], [4.608, 7.995, 7.933], [4.793, 2.736, 9.564], [0.054, 4.824, 9.678], [0.22, 10.574, 9.697], [2.96, 0.312, 9.777], [1.266, 2.683, 9.746], [2.835, 5.187, 9.759], [1.848, 8.133, 9.831], [4.57, 8.074, 9.859], [0.131, 8.721, 10.332], [4.825, 0.912, 10.857], [4.51, 4.517, 10.951], [3.184, 6.819, 11.188], [3.215, 9.346, 11.227], [2.996, 2.522, 11.105], [1.244, 1.01, 11.87], [5.429, 9.668, 11.828], [5.424, 6.347, 11.816], [5.323, 2.728, 12.026], [1.296, 4.588, 11.806], [1.046, 7.978, 12.244], [4.197, 0.811, 13.218], [4.258, 4.656, 13.317], [4.216, 8.039, 13.279], [2.376, 9.798, 13.371], [2.398, 6.281, 13.413], [2.447, 2.735, 13.327], [0.225, 2.727, 13.896], [0.156, 6.26, 13.909], [0.159, 9.81, 13.864], [1.915, 0.954, 14.616], [1.928, 4.478, 14.633], [1.898, 8.05, 14.712], [5.802, 0.946, 15.11], [5.827, 4.477, 15.18], [5.812, 8.058, 15.162], [3.982, 2.72, 15.397], [3.982, 6.299, 15.452], [3.969, 9.811, 15.421], [0.923, 2.698, 16.47], [0.924, 6.28, 16.469], [0.919, 9.852, 16.454], [2.715, 0.951, 16.758], [2.706, 4.496, 16.773], [2.7, 8.063, 16.827], [4.976, 0.956, 17.203], [4.967, 4.503, 17.23], [4.968, 8.062, 17.236], [3.259, 2.724, 18.013], [3.256, 6.271, 18.034], [3.262, 9.85, 18.029], [5.523, 2.724, 18.452], [5.522, 6.28, 18.454], [5.529, 9.848, 18.45], [1.17, 0.961, 18.773], [1.164, 4.502, 18.793], [1.15, 8.064, 18.812], [4.246, 0.957, 19.794], [4.23, 4.498, 19.783], [4.227, 8.072, 19.779], [2.445, 2.728, 20.12], [2.45, 6.282, 20.14], [2.441, 9.85, 20.125], [0.181, 2.72, 20.554], [0.185, 6.29, 20.552], [0.176, 9.86, 20.56], [1.883, 0.961, 21.356], [1.894, 4.5, 21.368], [1.886, 8.071, 21.354], [5.772, 0.966, 21.826], [5.784, 4.503, 21.764], [5.771, 8.076, 21.771], [3.985, 2.745, 22.113], [3.985, 6.278, 22.138], [3.988, 9.844, 22.109], [0.876, 2.736, 23.174], [0.928, 6.3, 23.092], [0.882, 9.855, 23.164], [2.738, 0.958, 23.404], [2.691, 4.481, 23.481], [2.697, 8.106, 23.438], [4.996, 0.964, 23.996], [4.959, 4.432, 23.861], [4.946, 8.127, 23.89]]}}], "notes_on_the_results": {"notes": ["the search could add or remove atoms at the chemical potentials given, as if from a reservoir, and the interface energy includes what that gained; had the two crystals been their only source, with pure elements left over, the same cells would give 3.05 J/m², or less if those elements reacted in turn"]}, "run_times": ["structure search with the learned potential PET-MAD (230 atoms): 1,436 s on 16 vCPUs (AMD EPYC).", "r²SCAN relaxation in our DFT code (230 atoms): 376 s on 16 vCPUs (AMD EPYC).", "r²SCAN single point in our DFT code (230 atoms): 4,606 s on 16 vCPUs (Intel Xeon)."]}